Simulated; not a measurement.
{"property": "binding of a point defect to a dislocation", "host": "InP", "host_structure": "zinc-blende", "dislocation": "30° Shockley partial", "burgers_vector": "1/6⟨112⟩, 2.41 Å long", "line": "⟨110⟩", "glide_plane": "{111}", "core": "P core", "form": "glide set, with its core atoms paired along the line", "defect": "In in place of P", "series": ["Substitutes for P, and its vacancy, at the 30° Shockley partial (P core) in InP, by defect", "In in place of P at the dislocations of InP, by dislocation"], "definition": "The defect's energy in the perfect crystal less that at its best place found at the core, each over the same cell without it, so that a positive value means attraction. The defect is defined by the atoms added and removed, and may take any shape. The main value has the Fermi level at the middle of each method's own gap, and on each side the charge that HSE06 makes stable there, among those found. The cores' own bands keep their filling.", "cell": "A periodic cell of 576 atoms, 16.7 Å long along the line, has two straight dislocations of opposite sign, joined by a ribbon of intrinsic stacking fault. Each lies 20 Å from the nearest other, and the cell was strained to cancel its mean stress, except along the line. The two cores are chemically unlike, and can carry opposite charges, which shifts each one's electrostatic potential. One dislocation takes the defect.", "method": "Plane-wave PAW DFT in our DFT code, at 0 K, with no vibrations or spin–orbit coupling. Every run has a cutoff of 330 eV (the middle of its fade, and below the program's default for many elements) and Gaussian smearing of 0.01 eV. r²SCAN relaxed the structures, at its own lattice. The values in HSE06 and a dielectric-dependent r²SCAN hybrid (10.3% exact exchange, which is 1/ε∞ in r²SCAN) are single points on those. Each supercell's energy follows our DFT code's search for lower electronic states, magnetic ones included. The reference is a perfect supercell of 576 atoms with the same length along the line. Forces are under 0.02 eV/Å, at the k-point (¼, ¼, ¼). Charged cells have Kumagai and Oba's correction, with r²SCAN's static permittivity (a mean of 12.7), and the two cells are aligned by the potential at the atoms farthest from the cores. A charge counts only where our own test finds its carriers bound to the defect, and not spread through the cell or along a core. A carrier that only a hybrid's own relaxation would trap is missed.", "search": "At the core the learned potential PET-MAD made 64 relaxations, from unlike sites and from random leaps. At each charge of the main search another learned potential relaxed 44 starts. DFT relaxed 21 structures: the lowest of those and some sites picked for their strain or bonding, and at other charges its own lowest and some with a bond opened. The perfect crystal was searched likewise, with 19 in DFT.", "known_errors": "This kind of calculation missed its small check against measurements. In Si, r²SCAN binds neutral O 44% and neutral B 90% more strongly than measured, and neutral Au 53% more weakly, though measurements average over sites. A weaker check of sites, mostly against images of nitride alloys, passed with 9 of 10: in eight cases in GaN, AlN and diamond (four from one experiment) r²SCAN puts the solute on the observed side of the core, as its size alone would, and in GaN it picks the dislocation that gathers more Al, but not the one that gathers more Mg. Binding energies in other hosts, and the charge levels, are unchecked. In 15 repeats, a cell with 1.8 times the atoms changed r²SCAN's binding by 0.025 eV (3%) on average, and by up to 0.08 eV (20%) for a charged dopant in GaAs. In 5, a longer line changed it by 0.016 eV (1%) on average. In 29 random cases, two searches from different seeds, one twice as wide and neither with exchanges of atoms, gave main values within 0.05 eV in 25. For a vacancy and an interstitial in SiC they differed by 0.6 and 0.7 eV (19 and 66%). In 6 cases the energy at some charge differed by over 0.1 eV, so the other charges and the levels are less sure. On 67 bindings in 14 semiconductors, r²SCAN in VASP differed by 0.024 eV (2%) on average, and at most by 0.18 eV (43%), for Cu in InP. That leaves out five in which VASP ended in another spin state, and those in which it gave no value. In 58 tests of r²SCAN, PBEsol and RPBE on small cells, these settings gave forces within 0.5% of those at 600 eV with the default cores.", "charge": {"at_the_core": 0, "in_the_perfect_crystal": 1}, "binding_energy_eV": {"r²SCAN": 1.53, "HSE06": 1.51, "dielectric-dependent r²SCAN hybrid": 1.53}, "agreement": "All find attraction. They span 0.02 eV, or 1% of their mean size.", "by_charge": {"+3": {"r²SCAN at the core": "not calculated", "r²SCAN in the perfect crystal": "4 In at 2.85–3.06 Å, 1.0 μB, and metastable, as freeing carriers to a band gains 0.23 eV"}, "+2": {"r²SCAN at the core": "changes the other dislocation's bonds, probably by passing carriers to it", "r²SCAN in the perfect crystal": "4 In at 2.85–3.12 Å, 2.0 μB"}, "+1": {"r²SCAN at the core": "2 P + 3 In at 2.55–3.15 Å, 1.0 μB", "r²SCAN in the perfect crystal": "4 In at 2.83 Å, 3.0 μB", "binding_eV": {"r²SCAN": 1.46, "HSE06": 1.5}}, "0": {"r²SCAN at the core": "2 P + 3 In at 2.57–3.07 Å, 0.0 μB", "r²SCAN in the perfect crystal": "4 In at 2.74–2.77 Å, 2.0 μB", "binding_eV": {"r²SCAN": 1.5, "HSE06": 1.56}}, "−1": {"r²SCAN at the core": "1 P + 3 In at 2.59–2.80 Å, 1.0 μB", "r²SCAN in the perfect crystal": "4 In at 2.68–2.71 Å, 1.0 μB", "binding_eV": {"r²SCAN": 1.46, "HSE06": 1.49}}, "−2": {"r²SCAN at the core": "1 P + 3 In at 2.62–2.70 Å, 0.0 μB, but not stable while the clean core is neutral, so the core itself may hold these carriers", "r²SCAN in the perfect crystal": "4 In at 2.64–2.65 Å, 0.0 μB"}}, "charge_levels": {"about": "Transitions between the charges that count, in eV above the perfect crystal's valence edge, so with no shallow, hydrogen-like ones. HSE06 has only the charges that r²SCAN makes stable, or nearly so, in or near its gap, at the core or in the crystal. The core's are given only within the window in which the clean core stays neutral, as judged by the clean array's bands and by opening a bond to trap two carriers.", "r²SCAN": {"crystal's_gap": 1.03, "in_the_perfect_crystal": {"+1/0": 0.49, "0/−1": 0.75}, "window": [0.49, 0.99], "at_the_core": {"0/−1": 0.79}, "binding_eV_with_the_Fermi_level_at_the_window's_ends": [1.5, 1.46]}, "HSE06": {"crystal's_gap": 1.36, "in_the_perfect_crystal": {"+2/+1": 0.18, "+1/0": 0.73, "0/−1": 0.97, "−1/−2": 1.29}, "window": [0.55, 1.29], "at_the_core": {"+1/0": 0.67, "0/−1": 1.04}, "binding_eV_with_the_Fermi_level_at_the_window's_ends": [1.5, 1.49]}}, "by_place": {"about": "r²SCAN's binding at each unlike place that it relaxed, with the charge 0 there and in the perfect crystal.", "columns": ["x from the core's middle (Å)", "y", "the clean site's volume (% over the crystal's)", "nearest atoms", "binding (eV)"], "rows": [[-0.4, -0.6, -3.5, "2 P + 3 In at 2.57–3.07 Å, with 0 μB, for 2 in the crystal", 1.5], [0.0, -0.6, -4.3, "2 P + 3 In at 2.57–3.13 Å, with 0 μB, for 2 in the crystal", 1.43], [-2.0, 3.0, 5.9, "4 In at 2.74–2.90 Å, with 0 μB, for 2 in the crystal", 1.01], [10.1, 9.9, 0.0, "4 In at 2.73–2.76 Å, with 0 μB, for 2 in the crystal", -0.03, "between the dislocations"], [1.3, -3.9, -5.0, "4 In at 2.66–2.84 Å, with 0 μB, for 2 in the crystal", -0.11]]}, "structures_in_r²SCAN": {"about": "Of the main states. Atoms are given in Å from the guest, with z along the line, and at the core y normal to {111}. The crystal's nearest neighbours are 2.56 Å apart. A Löwdin charge depends on its basis, and suits only a comparison of the two places.", "clean_core": {"period_ang": 8.35, "in_8.35_ang_of_line": {"rings_of_3_4_5_or_7_atoms": {"5": 3}, "atoms_without_their_four_usual_neighbours": {"P bonded to 3 In and 1 P": 2}}, "shortest_and_longest_bonds_ang": {"In–P": [2.51, 2.68], "P–P": [2.24, 2.24]}, "least_and_greatest_bond_angle_deg": [89, 127]}, "at_the_core": {"ang_from_the_core's_middle": 0.8, "side": "the extra half-plane's (compressed)", "clean_site's_Voronoi_volume_percent_over_the_crystal's": -3.5, "clean_site's_neighbours": {"In": 3, "P": 1}, "electron's_potential_energy_at_the_clean_site_over_the_far_atoms'_eV": -0.64, "nearest_atoms": "2 P + 3 In at 2.57–3.07 Å", "ang_off_its_site": 0.36, "host_atoms_that_moved_over_0.3_bonds": 0, "Lowdin_charge_e": 0.0, "moment_added_to_the_cell_muB": 0.0, "atoms": ["In 0.00 0.00 0.00", "P 0.24 0.05 -2.56", "In 0.11 -2.48 1.14", "In 2.37 1.32 0.80", "In -1.98 1.34 1.72", "P -3.03 0.24 -0.44", "In -2.00 1.18 -2.64", "P 1.44 -3.37 -0.90", "In 0.22 -2.46 -2.93", "P 3.63 0.27 -1.21", "In -3.34 -2.35 -0.60", "In 2.41 1.13 -3.32", "P -2.26 -3.33 1.45", "P 2.18 3.81 0.35", "In 3.73 -2.31 -1.09", "P 3.42 0.29 2.94", "P -1.62 3.69 -2.15"]}, "in_the_perfect_crystal": {"nearest_atoms": "4 In at 2.83 Å", "ang_off_its_site": 0.01, "host_atoms_that_moved_over_0.3_bonds": 0, "Lowdin_charge_e": -0.04, "moment_added_to_the_cell_muB": 3.0, "guest's_Hirshfeld_moment_muB": 0.8, "charge_correction_eV": 0.05, "atoms": ["In 0.00 0.00 0.00", "In -0.01 -2.83 0.00", "In -1.34 0.95 2.31", "In -1.35 0.95 -2.31", "In 2.67 0.95 0.00", "P 0.01 0.00 4.23", "P 0.01 0.00 -4.23", "P 3.66 0.00 -2.13", "P 1.23 -3.45 2.13", "P 1.23 -3.45 -2.13", "P 3.67 0.00 2.13", "P 2.43 3.47 0.00", "P -2.46 -3.45 0.00", "P -3.68 0.00 2.11", "P -1.23 3.48 -2.11", "P -1.22 3.48 2.11", "P -3.69 0.00 -2.11"]}}, "run_times": ["r²SCAN relaxation of the host alone in the dipole's cell, with a search for lower electronic states, in our DFT code (576 atoms): 53 s on one H100.", "a search of a defect's sites and shapes, with the learned potential PET-MAD, 2 runs (576 atoms): 276 to 283 s each on 16 vCPUs (AMD EPYC).", "r²SCAN relaxation of the defect in the dipole's cell, with a search for lower electronic states, in our DFT code, 21 runs (576 atoms): 55 to 473 s each on one H100.", "relaxations with a learned potential, and not DFT, 11 runs (576 atoms): 4 to 12 s each on one shared H100.", "r²SCAN relaxation of the host after the guest has left, in the dipole's cell, with a search for lower electronic states, in our DFT code, 2 runs (576 atoms): 56 to 57 s each on one H100.", "HSE06 single point of the defect in the dipole's cell, with a search for lower electronic states, in our DFT code, 4 runs (576 atoms): 123 to 137 s each on one H100.", "HSE06 single point of the host alone in the dipole's cell, with a search for lower electronic states, in our DFT code (576 atoms): 116 s on one H100.", "r²SCAN relaxation of carriers that the clean core traps, in the dipole's cell, with a search for lower electronic states, in our DFT code, 2 runs (576 atoms): 64 to 370 s each on one H200.", "HSE06 single point of carriers that the clean core traps, in the dipole's cell, with a search for lower electronic states, in our DFT code (576 atoms): 123 s on one H100.", "dielectric-dependent r²SCAN hybrid single point of the defect in the dipole's cell, with a search for lower electronic states, in our DFT code (576 atoms): 162 s on one H100.", "dielectric-dependent r²SCAN hybrid single point of the host alone in the dipole's cell, with a search for lower electronic states, in our DFT code (576 atoms): 146 s on one H200.", "r²SCAN relaxation of the host alone in the perfect supercell, with a search for lower electronic states, in our DFT code (576 atoms): 46 s on one H100.", "r²SCAN relaxation of the defect in the perfect supercell, with a search for lower electronic states, in our DFT code, 13 runs (576 atoms): 78 to 711 s each on one H200.", "r²SCAN relaxation of the defect in the perfect supercell, with a search for lower electronic states, in our DFT code, 6 runs (576 atoms): 54 to 190 s each on one H100.", "HSE06 single point of the defect in the perfect supercell, with a search for lower electronic states, in our DFT code, 2 runs (576 atoms): 122 to 138 s each on one H200.", "HSE06 single point of the host alone in the perfect supercell, with a search for lower electronic states, in our DFT code (576 atoms): 111 s on one H200.", "HSE06 single point of the defect in the perfect supercell, with a search for lower electronic states, in our DFT code, 4 runs (576 atoms): 115 to 144 s each on one H100.", "dielectric-dependent r²SCAN hybrid single point of the defect in the perfect supercell, with a search for lower electronic states, in our DFT code (576 atoms): 154 s on one H100.", "dielectric-dependent r²SCAN hybrid single point of the host alone in the perfect supercell, with a search for lower electronic states, in our DFT code (576 atoms): 148 s on one H200."]}